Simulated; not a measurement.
{"formula": "TeBr4", "space_group": "C2/c", "property": "effective masses", "method": {"name": "r²SCAN+rVV10 without spin–orbit coupling or phonons, as the bare bands' conductivity masses, averaged over each edge's carriers at 300 K", "program": "The DFT code and BoltzTraP2 26.3.1", "known_error": "We have no test on bands as narrow as its holes', whose masses depend strongly on the functional, and whose real carriers often hop as small polarons, while in our tests the electrons' masses of 12 semiconductors were 8% off HSE06's."}, "notes": ["A carrier's mass is the harmonic mean over directions.", "The distance to the next band is the least at one k-point, among the states within 0.1 eV of the edge.", "Spin–orbit coupling on its heavy atoms can change the masses markedly.", "Coordinates of k are in the reciprocal axes of the conventional cell.", "The remaining notes are on the crystal's structure and ground state.", "The gap of a halide in r²SCAN+rVV10 is typically 25 to 35% too narrow, by our tests.", "With spin–orbit coupling a gap in r²SCAN+rVV10 is usually too narrow, so it needn't be nearer the real one than the gap without."], "values": {"electron_mass_mₑ": 1.6, "electron_masses_by_direction_mₑ": {"at 9° from [101]": 0.77, "at 23° from [10−1]": 2.6, "along b": 5.7}, "electron_density_of_states_mass_mₑ": 2.3, "effective_density_of_conduction_states_at_300_K_per_cm3": 8.6e+19, "conduction_bottom_at": "Γ", "distance_to_the_next_conduction_band_eV": 0.12, "hole_mass_mₑ": 3.6, "hole_masses_by_direction_mₑ": {"at 7° from c": 2.1, "along b": 4.2, "at 7° from the normal to the bc plane": 7.7}, "hole_density_of_states_mass_mₑ": 5.3, "effective_density_of_valence_states_at_300_K_per_cm3": 3e+20, "valence_top_at": "near k = (0, 0.5, 0)", "distance_to_the_next_valence_band_eV": 0.11}, "structure": {"cell": {"a": 12.484, "b": 7.832, "c": 6.833, "beta": 90.17}, "sites": [["Te", "4e", 0, 0.1582, 0.25], ["Br", "8f", 0.1242, 0.3733, 0.096], ["Br", "8f", 0.1295, 0.1308, 0.5726]], "relaxed_in": "r²SCAN+rVV10", "starting_structure": "a calculated one from the Open Quantum Materials Database"}, "ground_state": {"method": "r²SCAN+rVV10", "program": "dft", "energy_above_hull_meV_per_atom": 0, "magnetic_order": "none"}, "run_times": {"this_property": ["r²SCAN+rVV10 single point with band energies, 5 runs (10 atoms, 30 k-points): from 9 s (bands at 48 k-points) to 18 s (bands at 320 k-points) on 16 vCPUs (AMD EPYC), summing to 66 s.", "r²SCAN+rVV10 single point with band energies (10 atoms, 30 k-points, bands at 1 k-point): 5 s on 4 vCPUs (AMD EPYC).", "BoltzTraP2, band interpolation and Boltzmann transport (10 atoms, 6 bands, 561 irreducible k-points): 6 s on 4 vCPUs (AMD EPYC).", "Together these used 18 vCPU-minutes."]}}